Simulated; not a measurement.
{"formula": "Y3ScO6", "space_group": "R-3", "property": "point defect", "of": {"defect": "Mg on Sc's site", "site": ["Sc", "3a", 0, 0, 0]}, "method": {"name": "HSE06 supercell at one k-point, with the atoms relaxed from where r²SCAN left them after a search in PBEsol, and corrected for its size, with r²SCAN's changes of energy in a larger supercell of 180 atoms", "program": "VASP 6.6.1, with our DFT code for the band gap and the permittivities, and pydefect 0.10.1 for the correction", "known_error": "Only two deep acceptors' levels were checked, which were 0.06 and 0.13 eV deeper than measured; it binds localised holes less deeply than our study in r²SCAN, by up to 2 eV in the widest gaps; those tests had no larger supercell and no relaxation in the hybrid."}, "notes": ["This Mg has no valence electron left to give once the defect's charge is −1, so at +1 the further holes are on the host's atoms, some of which may have formed a new bond. Only the nearest neighbours are listed, so longer bonds may be left out. An element's sites are numbered in the order in which the structure lists them.", "The remaining notes are on the crystal's structure and ground state.", "The gap in r²SCAN is typically 20 to 30% too narrow, by our tests."], "caution": "Some of these results are doubtful; see the notes after them.", "values": {"host_band_gap_eV": 6.19, "stable_charges": [2, 1, -1], "transition_levels": [{"charges": "+2/+1", "above_valence_band_eV": 0.04, "below_conduction_band_eV": 6.15}, {"charges": "+1/-1", "above_valence_band_eV": 0.87, "below_conduction_band_eV": 5.31}]}, "structure": {"cell": {"a": 9.444, "c": 10.956}, "sites": [["Y", "18f", 0.0412, 0.267, 0.2058], ["Sc", "3a", 0, 0, 0], ["Sc", "3b", 0, 0, 0.5], ["O", "18f", 0.0278, 0.1856, 0.8797], ["O", "18f", 0.0274, 0.2092, 0.4033]], "relaxed_in": "r²SCAN", "starting_structure": "a calculated one from the Materials Cloud three-dimensional crystals database, as copied in the data set Massive Atomic Diversity"}, "ground_state": {"method": "r²SCAN", "program": "our DFT code", "energy_above_hull_meV_per_atom": 0, "magnetic_order": "none"}, "notes_on_the_results": {"notes": ["Charges from +3 to −1 were calculated, in a supercell of 80 atoms whose images lie 11.0 Å apart. There, at one mean-value k-point, away from Γ, VASP relaxed 40 defect structures with PBEsol, and then, with r²SCAN, the best at each charge that the defect held. A relaxation stops, often at its first step in the second functional, once it is predicted to gain under 4 meV more in the first or 8 meV in the second, and that gain is counted. One that runs out of steps may have up to 50 meV left. The size correction (after Kumagai and Oba) uses a static permittivity of 12.2 to 13.6 by axis. Each of two sites of Sc had its own search through the charges. The numbers here are for the site Sc1, on which the defect costs least in r²SCAN, to within 0.05 eV, at a charge of 0.", "VASP then relaxed the perfect cell and five of the defect's structures in HSE06, on the same lattice. The perfect cell's atoms moved by up to 0.01 Å, which gained 0.01 eV, and the defect's structures were given the same moves beforehand. The valence-band top is the perfect cell's highest level, moved by r²SCAN's step from its k-point to the true top. The gap of 6.19 eV is HSE06's by our DFT code on r²SCAN's structure, less the 0.03 eV by which relaxing narrowed it at the cell's k-point.", "With r²SCAN, VASP also relaxed the states that are stable or nearly so in a larger supercell, of 180 atoms whose images lie 14.5 Å apart, and corrected them likewise. That changed their energies by −0.01 eV at +1, 0.00 eV at 0 and −0.01 eV at −1. HSE06 wasn't run in that cell, and its energies at those charges are given the same changes.", "As the Fermi level rises through the gap, the defect's charge goes from +2 to +1, then −1. (+2/+1) lies 0.04 eV above the valence-band top and 6.15 eV below the conduction-band bottom. (+1/−1) lies 0.87 eV above the valence-band top and 5.31 eV below the conduction-band bottom. It takes more than one electron at once (negative U), and there the charge 0 lies 0.22 eV higher.", "Counting from the valence-band top, the study from r²SCAN's energies, in HSE06's gap of 6.22 eV on r²SCAN's structure, has (+1/0) unsettled at 0.49 eV; (0/−1) at 1.05 eV. That study's energy at a charge of 0 isn't plain r²SCAN's, whose self-interaction tends to spread a carrier. The trapped hole's energy is taken from its orbital, as calculated in the same structure without that carrier.", "At a charge of −1, it has 6 O at 2.12 Å, where Sc had 6 O at 2.10 Å. At a charge of +1, it has 6 O at 2.00 to 2.12 Å, where Sc had 6 O at 2.10 Å, and one O atom has moved 1.0 Å off its site. At a charge of +2, with one unpaired electron and 67% of the atoms' spin on one O, it has 6 O at 1.98 to 2.11 Å, where Sc had 6 O at 2.10 Å, and lies 0.3 Å off the site, and 2 O atoms have moved 0.8 to 1.0 Å off their sites.", "The defect's own relaxation in HSE06 gained 0.26 eV at +2, 0.03 eV at +1, 0.01 eV at 0 and 0.01 eV at −1. With self-interaction taken out, the study in r²SCAN traps a hole 1.05 eV from the valence-band top, at a charge of 0. Methods can differ by half an eV or more on such a carrier, even on one structure.", "The following capture's numbers are only for information, and aren't settled, since one of its two states isn't counted as stable. At a charge of 0 the defect can capture an electron from the conduction-band bottom, which frees 5.54 eV. The atoms then move, by 2.4 amu^½ Å in mass-weighted distance, and give 1.31 eV to phonons, so the emission peaks at 4.23 eV. Of that relaxation, 0.35 eV is the correction for the cell's size, mostly for the ions' polarisation beyond it. The motion and its forces are only those within the cell. By the forces that set off that motion, the phonons' mean energy is 56 meV, and so the Huang–Rhys factor is 23. That makes the band 0.64 eV wide at half its height in the cold, and 0.72 eV at 300 K. The two states' parabolas cross 3.4 eV up, which is the classical barrier to capture without light. Any error in HSE06's gap passes into these energies. This capture is at the level (0/−1), 0.65 eV above the valence-band top and 5.54 eV below the conduction-band bottom. That isn't among the levels above, since the state at a charge of 0 misses being stable by 0.22 eV where it comes nearest. In that state, with one unpaired electron and 81% of the atoms' spin on two O, it has 6 O at 2.05 to 2.14 Å, where Sc had 6 O at 2.10 Å.", "That near the valence-band top, and at so high a charge, (+2/+1) may not lie in the gap at all, given the error of the correction for the cell's size.", "The levels on the other site are only for information, and are from r²SCAN's energies in the first supercell, counted from HSE06's valence-band top. On Sc2 it costs 0.27 eV more in mid-gap, and has (+2/0) unsettled at 0.52 eV; (0/−1) at 1.07 eV.", "HSE06 often makes so wide a gap too narrow, by a few tenths of an eV or, in the widest, by over 2 eV, so levels may lie further from one edge or both than is given, and one just inside the true gap may be missed."]}, "run_times": {"this_property": ["Our DFT code, r²SCAN single point (20 atoms, 54 k-points): 10 s on 4 vCPUs (Intel Xeon 6975P-C).", "Our DFT code, HSE06 single point with band energies (20 atoms, 3×3×3 k-mesh, bands at 6 k-points): 87 s on 16 vCPUs (AMD EPYC).", "Our DFT code, r²SCAN single point with band energies (20 atoms, 81 k-points, bands at 4 k-points): 8 s on 4 vCPUs (AMD EPYC 9R45).", "Our DFT code, r²SCAN DFPT Γ-point phonons, permittivity and Born charges with their ground state (20 atoms, 54 k-points, further k-points of its own for the field's response): 1.7 min on 16 vCPUs (Intel Xeon).", "pydefect, finite-size charge corrections, 60 runs: 2 to 4 s each on 4 vCPUs, summing to 2.4 min.", "Its runs, timed or not, include those on the perfect crystal, and the semilocal search for the defect's structures."]}}